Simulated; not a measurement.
{"series": "On bare hexagonal La₂O₃(0001), one La atom takes one OCH₃ after another", "what_changes": "their number", "about": "These values are gathered from the members' own records, and the series may have further members that aren't given here. A pair of members is compared in the methods that have both. The methods disagree on it if two put it in opposite orders, each by more than any stated margin, and it's otherwise too close to tell if one is within that margin. Signs are counted likewise. A percentage is null where the mean size is within the margin. Agreement between methods doesn't show that they're right.", "quantities": [{"quantity": "the energy to take up the last ligand from its acid, in eV", "methods_and_checks": ["A model of a step in thermal atomic layer etching. Materials and reagents are varied systematically, so this pair needn't be a known or workable etch. Each value is the energy of its equation's right side less the left, so a large positive one is a very unfavourable step. What isn't in square brackets is a gas. Each gas is the one written molecule, though some would condense or form dimers, as those of Al and Ga do strongly. Plane-wave PAW DFT, with no zero-point terms. Learned potentials proposed the structures, r²SCAN+rVV10 converged them, and any other method is a single point on those. RPBE has no dispersion term, so can put a state that dispersion binds, as it does a large adsorbed molecule, far too high. This sort missed our check against whether acetylacetone etches oxide powders continuously, a little or not at all, which tests only an order. Over 9 cases, the energy of an atom's whole removal from one flat face in r²SCAN+rVV10 put 7 of 20 like pairs (35%) in the measured order, where the mark was 75% and chance gives 50%. So these energies alone don't tell which oxides an acid etches. No other acid was tested. Split afterwards, 4 of 6 pairs of one valence were right, but only 3 of the other 14. The likely reason is that these energies lack the entropy of the gas that is used up, and so favour a metal that takes more ligands. With two or more ligands on the atom, one search alone can miss a far lower form. "], "members": [{"member": "1", "note": "[surface] + CH₃OH → [La with 1 OCH₃, 1 H].", "r²SCAN+rVV10": -1.05, "HSE06-D3(BJ)": -1.11, "rev-vdW-DF2": -0.89, "RPBE": -0.3, "ωB97M-V": -1.02}, {"member": "2", "note": "[La with 1 OCH₃, 1 H] + CH₃OH → [La with 2 OCH₃, 2 H].", "r²SCAN+rVV10": -1.41, "HSE06-D3(BJ)": -1.36, "rev-vdW-DF2": -1.2, "RPBE": -0.42, "ωB97M-V": -1.43}, {"member": "3", "note": "[La with 2 OCH₃, 2 H] + CH₃OH → [La with 3 OCH₃, 3 H]. With 3 OCH₃, 1 of the surface's own O has changed site. That state's energy includes this, on which the methods can differ much.", "r²SCAN+rVV10": -1.53, "HSE06-D3(BJ)": -1.62, "rev-vdW-DF2": -1.38, "RPBE": -0.79, "ωB97M-V": -1.53}], "agreement": {"margin": 0.03, "all methods but RPBE": {"on_each_member's_sign": {"agree": 3, "disagree": 0}, "on_each_pair's_order": {"agree": 3, "disagree": 0}}, "all methods": {"on_each_member's_sign": {"agree": 3, "disagree": 0}, "on_each_pair's_order": {"agree": 3, "disagree": 0}}, "HSE06-D3(BJ) against r²SCAN+rVV10": {"on_each_member's_sign": {"agree": 3, "disagree": 0}, "on_each_pair's_order": {"agree": 3, "disagree": 0}, "mean_difference": -0.0333, "mean_absolute_difference_as_percent_of_the_mean_size": 5.0, "mean_absolute_difference_in_changes_between_members_as_percent_of_their_mean_size": 29.2}, "rev-vdW-DF2 against r²SCAN+rVV10": {"on_each_member's_sign": {"agree": 3, "disagree": 0}, "on_each_pair's_order": {"agree": 3, "disagree": 0}, "mean_difference": 0.173, "mean_absolute_difference_as_percent_of_the_mean_size": 13.0, "mean_absolute_difference_in_changes_between_members_as_percent_of_their_mean_size": 12.5}, "ωB97M-V against r²SCAN+rVV10": {"on_each_member's_sign": {"agree": 3, "disagree": 0}, "on_each_pair's_order": {"agree": 3, "disagree": 0}, "mean_difference": 0.00333, "mean_absolute_difference_as_percent_of_the_mean_size": 1.3, "mean_absolute_difference_in_changes_between_members_as_percent_of_their_mean_size": 10.4}, "RPBE against r²SCAN+rVV10": {"on_each_member's_sign": {"agree": 3, "disagree": 0}, "on_each_pair's_order": {"agree": 3, "disagree": 0}, "mean_difference": 0.827, "mean_absolute_difference_as_percent_of_the_mean_size": 62.2, "mean_absolute_difference_in_changes_between_members_as_percent_of_their_mean_size": 52.1}}}]}